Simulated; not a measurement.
{"formula": "Ba2Pt2Cu", "space_group": "Immm", "property": "optical response and colour of a metal", "method": {"name": "r²SCAN", "program": "dft", "known_error": "In our tests on 21 metals, its reflectance near 633 nm missed the measured one by 4 percentage points in the median, but by 19 to 28 in copper, TiN and AuAl₂, and in an earlier test by 38 in VN."}, "notes": ["The spectrum is that of independent particles, without local fields or spin–orbit coupling. The free electrons' damping isn't calculated, but taken as 0.1 eV. The transitions between bands are smeared by 0.1 eV, and their lifetimes, which would smooth peaks and dips, are left out.", "A reflectance is a flat surface's at normal incidence, and the colour is that of its mirror reflection in daylight. They and ε are means over polarisations. The film is free-standing and has that mean ε, and the sunlight is AM1.5G. The sphere is far smaller than the wavelength, and a value for a range is a mean over photon energy. The dip is the lowest clear local minimum from 390 to 750 nm, and its place is only rough.", "r²SCAN puts the filled d bands of Cu too high, so any transitions from them begin too low, in a true metal by some tenths of an eV.", "The lowest plasmon is taken as the first energy at which ε₁ rises through zero with an ε₂ under 2, or under 5 if that zero is sharp. The strongest peak of energy loss can lie far higher. Over 8 eV ε₁ often grazes zero, so the plasmon can be many eV wide, and another zero could have counted. Its energy hasn't been tested against measurement."], "values": {"unscreened_plasma_energy_of_free_electrons_eV": 3.58, "least_unscreened_plasma_energy_over_polarisations_eV": 2.18, "polarisation_of_plasmon_and_onset": "along b", "lowest_plasmon_eV": 8.5, "interband_onset_eV": null, "reflectance_percent": {"450 nm": 40, "550 nm": 41, "633 nm": 46, "650 nm": 47}, "permittivity_at_633_nm": {"ε1": 0.55, "ε2": 12}, "dip_in_reflectance": {"wavelength_nm": 470, "reflectance_percent": 40}, "interband_ε2": {"0.5 eV": 19, "0.75 eV": 21, "1 eV": 21, "1.25 eV": 18, "1.5 eV": 16, "2 eV": 11, "3 eV": 11, "5 eV": 5.7}, "colour_CIELAB": {"L*": 71, "a*": 3, "b*": 1, "C*": 3}, "sunlight_absorbed_by_an_opaque_piece_percent": 53, "daylight_through_a_10_nm_film_percent": 40, "width_of_hyperbolic_range_eV": 0.0, "absorption_of_a_small_sphere_in_water_um2_per_um3": {"400 to 700 nm": 16, "700 to 1350 nm": 6.1}, "mean_interband_ε2_from_800_to_2500_nm": 19}, "structure": {"cell": {"a": 4.566, "b": 5.684, "c": 9.673}, "sites": [["Ba", "4i", 0, 0, 0.3112], ["Pt", "4g", 0, 0.239, 0], ["Cu", "2b", 0, 0.5, 0.5]], "relaxed_in": "r²SCAN", "starting_structure": "a calculated one from the Alexandria database"}, "ground_state": {"method": "r²SCAN", "program": "dft", "energy_above_hull_meV_per_atom": 68, "magnetic_order": "none"}, "notes_on_the_results": {"notes": ["The free electrons' plasma energy is 3.58 eV (3.7 along a, 4.5 along b and 2.2 along c). The plasmon is given for light polarised along b, where the crystal conducts best. That polarisation's ε₁ first rises through zero at 1.45 eV, but with an ε₂ of 15 that is too damped to count as a plasmon. The lowest zero that is sharp, or has little loss, is the plasmon at 8.50 eV.", "Up to 8 eV, the mean ε₂ of the transitions between bands has a local peak of 21 at 0.9 eV. For light polarised along b, the ε₂ of the transitions between bands is already over 1 at 0.3 eV, the lowest energy that is looked at, so no onset is given. A clear window, in which it stays under 1 just above the plasmon, is looked for only where the plasmon lies under 5 eV.", "At 633 nm, by axis, ε is −4.8 + 14i along a, −0.33 + 15i along b and 6.7 + 7.9i along c. Depending on the polarisation, it reflects 56% along a, 49% along b and 32% along c, a contrast of 24 points.", "The absorption of a small sphere of it in water has no strong, clear peak between 0.5 and 5 eV, but rises to 85 μm² per μm³ by 5 eV. The sphere's plasmon needs ε₁ near −3.5 and a small ε₂.", "From 0.66 eV to 2.56 eV, ε₁ is negative for one polarisation and positive for another, and that is the widest of several such stretches. But to count as hyperbolic it has to be larger in size than ε₂ in both, and no such range is 0.05 eV wide. Within that stretch it comes nearest at 1.16 eV, where ε is 2.6 + 32i along a, −9.4 + 22i along b and 8.1 + 6.6i along c."]}, "run_times": {"this_property": ["r²SCAN single point with independent-particle optics (5 atoms, 576 k-points, 288-point k-mesh for the optics, 95 bands, k·p interpolation between the k-points): 87 s on 4 vCPUs (AMD EPYC)."]}}